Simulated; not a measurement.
{"formula": "Ca10InNb5O24", "space_group": "P1", "property": "orbital make-up of the electronic states", "method": {"name": "r²SCAN, with Löwdin's projections of the states", "program": "our DFT code", "known_error": "In our tests on 61 crystals, our DFT code and VASP agreed within 0.05 eV on a centre and 1 point on a share nine times in ten, but another choice of orbitals often changes a share by 10 to 60% of itself, and typically moves a centre by 0.1 eV, or by 0.3 for an early metal's d and 0.7 for a metal's p."}, "notes": ["Our DFT code projects the states on free atoms' orbitals, made orthogonal by Löwdin's method, and our own script averages over energy, so counts and shares are approximate.", "A shell's centre is the mean energy of the middle 80% of its filled states, over all its element's atoms, and its marks are the means around their 10% and 90% points. Its count includes its share of the bonds, so a formally empty shell has one too.", "What a shell has below the lowest energy that is counted, as in the 2s bands of N, O and F, is left out, so its count can be short.", "Energies are from the valence-band top, and states are counted down to −12 eV, or −17 for In 5s. A shell may have gaps between its marks, so its centre is a mean and needn't be a level. Weight in a distant band can pull a mark far out, and the centre too.", "The shares of the highest filled and the lowest empty state are means over any states that are degenerate with them. Those within 0.3 eV can differ, since a flatter band nearby can outweigh that state.", "The rest of the states lies in shells that aren't named, such as most elements' outer s, or in no orbital, as between the atoms. Most metals' empty p shells aren't projected on, so their neighbours' counts and shares take in part of that weight.", "The empty d shell of Ca is projected on for the shares, and not for the counts.", "The d shell of Ca is wide enough to take in part of the neighbours' states, so its weight in the filled states can be too high.", "These states are calculated without spin–orbit coupling, which would split In 5p.", "The remaining notes are on the crystal's structure and ground state.", "In a wide-gap oxide of Ti, V, Nb, Ta, Mo or W, the gap in r²SCAN is typically 0 to 15% below the measured edge of absorption, by our tests."], "values": {"filled_shells": {"In 5s": {"electrons_per_atom": 0.6, "centre_eV": -5.04, "lower_mark_eV": -10.2, "upper_mark_eV": -3.1}, "In 5p": {"electrons_per_atom": 0.7, "centre_eV": -3.12, "lower_mark_eV": -4.0, "upper_mark_eV": -1.3}, "Nb 4d": {"electrons_per_atom": 2.6, "centre_eV": -3.37, "lower_mark_eV": -4.4, "upper_mark_eV": -2.0}, "O 2p": {"electrons_per_atom": 5.1, "centre_eV": -1.81, "lower_mark_eV": -3.8, "upper_mark_eV": -0.4}}, "shares_within_0.3_eV_of_the_valence_band_top_percent": {"O 2p": 95, "Ca 3d": 3, "Nb 4d": 1, "the rest": 2}, "shares_within_0.3_eV_of_the_conduction_band_bottom_percent": {"Nb 4d": 73, "O 2p": 20, "Ca 3d": 4, "the rest": 3}, "shares_of_the_highest_filled_state_percent": {"O 2p": 96, "Ca 3d": 2, "the rest": 2}, "shares_of_the_lowest_empty_state_percent": {"Nb 4d": 75, "O 2p": 19, "Ca 3d": 4, "the rest": 2}}, "structure": {"cell": {"a": 7.986, "b": 7.989, "c": 9.715, "alpha": 113.33, "beta": 113.07, "gamma": 92.32}, "sites": [["Ca", "1a", 0, 0, 0], ["Ca", "1a", 0.001, 0.5019, 0.9838], ["Ca", "1a", 0.1093, 0.1564, 0.7453], ["Ca", "1a", 0.2041, 0.8047, 0.5066], ["Ca", "1a", 0.2153, 0.325, 0.4969], ["Ca", "1a", 0.3528, 0.9048, 0.2414], ["Ca", "1a", 0.5124, 0.5055, 0.0086], ["Ca", "1a", 0.5274, 0.0245, 0.0111], ["Ca", "1a", 0.6928, 0.2979, 0.4855], ["Ca", "1a", 0.7019, 0.8096, 0.4823], ["In", "1a", 0.8617, 0.4095, 0.2509], ["Nb", "1a", 0.0958, 0.6593, 0.749], ["Nb", "1a", 0.3489, 0.4034, 0.2427], ["Nb", "1a", 0.5994, 0.1683, 0.7416], ["Nb", "1a", 0.5992, 0.6711, 0.7466], ["Nb", "1a", 0.8723, 0.9126, 0.2522], ["O", "1a", 0.0196, 0.8404, 0.6611], ["O", "1a", 0.0429, 0.8143, 0.1582], ["O", "1a", 0.0644, 0.0529, 0.4722], ["O", "1a", 0.1558, 0.4959, 0.3168], ["O", "1a", 0.1642, 0.2626, 0.0203], ["O", "1a", 0.1952, 0.4714, 0.819], ["O", "1a", 0.2498, 0.8627, 0.9675], ["O", "1a", 0.3405, 0.6751, 0.6925], ["O", "1a", 0.3457, 0.2097, 0.3164], ["O", "1a", 0.4087, 0.6218, 0.215], ["O", "1a", 0.4071, 0.1305, 0.8084], ["O", "1a", 0.4603, 0.9693, 0.52], ["O", "1a", 0.5318, 0.3837, 0.701], ["O", "1a", 0.5544, 0.5704, 0.5122], ["O", "1a", 0.5746, 0.3303, 0.2074], ["O", "1a", 0.6591, 0.7441, 0.9825], ["O", "1a", 0.6592, 0.9856, 0.2958], ["O", "1a", 0.6844, 0.9256, 0.7987], ["O", "1a", 0.7618, 0.3401, 0.9886], ["O", "1a", 0.815, 0.1898, 0.698], ["O", "1a", 0.8277, 0.6887, 0.2863], ["O", "1a", 0.8783, 0.6338, 0.7925], ["O", "1a", 0.8803, 0.12, 0.1871], ["O", "1a", 0.9617, 0.4559, 0.5086]], "relaxed_in": "r²SCAN", "starting_structure": "a calculated one from the Materials Project"}, "ground_state": {"method": "r²SCAN", "program": "our DFT code", "energy_above_hull_meV_per_atom": 13, "magnetic_order": "none"}, "run_times": {"this_property": ["Our DFT code, r²SCAN single point with density of states, 2 runs (40 atoms, 4×4×4 k-mesh, 448-point k-mesh for the density of states): 6.1 to 6.7 min each on 16 vCPUs (AMD EPYC).", "Of these, the runs added for the analysis of the shells (methods run: r²SCAN) used 1.8 vCPU-hours.", "Of these, the runs added for the analysis of the band edges (methods run: r²SCAN) used 98 vCPU-minutes.", "A calculation may also rest on runs that weren't added for it."]}}